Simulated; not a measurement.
{"formula": "CoMnS2", "space_group": "P-4m2", "property": "infrared spectrum", "method": {"name": "r²SCAN+U+rVV10 (U = 2.3 eV on Co and 1.7 eV on Mn), from the harmonic vibrations at Γ and the Born charges, with those charges from Berry phases, and with the electronic permittivity in HSE06", "program": "dft", "known_error": "In our tests of r²SCAN on 200 measured infrared and Raman lines of 41 crystals, half of the frequencies were within 1.6% and nine in ten within 7%, soft ones worst, but no intensity was compared with a measurement; none of those tests was on a magnet or was in r²SCAN+U+rVV10."}, "notes": ["By symmetry, the optical modes are A1, seen in Raman spectra alone; and 2B2 + 3E, seen in both Raman and infrared spectra.", "Only a few kinds of bond are examined in naming a mode's motion, so it may also stretch others.", "The lines are at their harmonic, transverse frequencies. Stability away from Γ wasn't calculated. Intensities are areas, averaged over directions and for a mole of the formula as it's written. A relative one has the largest as 100, and is null where symmetry forbids the line. Brackets give the direction of the field that is absorbed. Only the main shares of the kinetic energy are given.", "HSE06, or a U, can also open a gap in a crystal that is really a metal, and an insulator's response then doesn't apply to it.", "The remaining notes are on the crystal's structure and ground state.", "Without a U, r²SCAN+rVV10 can turn an insulating sulfide or selenide with moments into a metal, as r²SCAN did GaV₄S₈ in our tests, though most such metals had no gap in HSE06 either.", "r²SCAN+rVV10 can give a metal moments that are too large, or that the real one lacks, and can choose the wrong order."], "caution": "The crystal's structure or ground state is in some doubt; see the notes after the results.", "values": {"infrared_active_lines": 5, "strongest_line_cm-1": 240, "its_intensity_km_per_mol": 812, "total_intensity_km_per_mol": 1174, "highest_polar_longitudinal_frequency_cm-1": 354, "lines": [{"frequency_cm-1": 129, "symmetry": "B2 (∥ c)", "relative_intensity": 0, "raman_active": true, "kinetic_energy": "Mn 52%, Co 48%"}, {"frequency_cm-1": 152, "symmetry": "E (⊥ c)", "relative_intensity": 0, "raman_active": true, "kinetic_energy": "Mn 37%, Co 35%, S 29%"}, {"frequency_cm-1": 240, "symmetry": "E (⊥ c)", "relative_intensity": 100, "raman_active": true, "kinetic_energy": "S 67%, Co 32%", "motion": "stretches Co–S"}, {"frequency_cm-1": 268, "symmetry": "A1", "relative_intensity": null, "raman_active": true, "kinetic_energy": "S 100%"}, {"frequency_cm-1": 284, "symmetry": "B2 (∥ c)", "relative_intensity": 15, "raman_active": true, "kinetic_energy": "S 64%, Co 19%, Mn 17%"}, {"frequency_cm-1": 319, "symmetry": "E (⊥ c)", "relative_intensity": 30, "raman_active": true, "kinetic_energy": "S 69%, Mn 31%", "motion": "stretches Mn–S"}]}, "structure": {"cell": {"a": 3.972, "c": 4.786}, "sites": [["Co", "1a", 0, 0, 0], ["Mn", "1b", 0.5, 0.5, 0], ["S", "2g", 0, 0.5, 0.2565]], "relaxed_in": "r²SCAN+rVV10", "starting_structure": "a calculated one from the Alexandria database"}, "ground_state": {"method": "r²SCAN+rVV10", "program": "dft", "energy_above_hull_meV_per_atom": 160, "magnetic_order": "ferrimagnetic"}, "notes_on_the_results": {"notes": ["In r²SCAN+rVV10 the gap is under 0.3 eV, so the crystal was relaxed again in r²SCAN+U+rVV10, with a U of 2.3 eV on Co and 1.7 eV on Mn. These results are for that crystal, and the structure that is given is the one from which it began. The new cell is 3.0% larger, and its gap on the k-mesh is 1.22 eV. In our tests HSE06's electronic permittivity was 5% below the measured one in MnO, and 7 to 25% below PBEsol+U's in four oxides.", "The Born charges, as means over directions and each element's atoms, are 2.08 for Co, 1.78 for Mn and −1.93 for S. A line's dipole needn't follow from the mean Born charges, since their principal values run from 1.02 to 2.61 for Co, from 1.24 to 2.06 for Mn and from −2.68 to −1.13 for S.", "In r²SCAN+U+rVV10 the crystal relaxed again to a c axis 8% shorter than the given structure's. So the given structure's own values may differ.", "The crystal has no gap in r²SCAN+rVV10, and a separate run found one of 1.29 eV in HSE06.", "The remaining notes are on the crystal's structure and ground state.", "The crystal's relaxation moved far from the starting structure.", "Learned potentials relaxed some other structures of this formula and put them higher, and DFT didn't calculate them, so one may still be lower."]}, "run_times": {"this_property": ["r²SCAN+U+rVV10 single point, 4 runs (4 atoms, spin-polarised): from 8 s to 9 s (both of those: 5×5×5 k-mesh, light settings) on 4 vCPUs (AMD EPYC), summing to 35 s.", "r²SCAN+U+rVV10 search for the lowest filling of the orbitals, 2 runs (4 atoms, 32 k-points, spin-polarised, light settings): 9 to 16 s each on 4 vCPUs (AMD EPYC).", "r²SCAN+U+rVV10 relaxation, 2 runs (4 atoms, 250 k-points, spin-polarised): 15 s (2 steps) and 30 s (8 steps) on 4 vCPUs (AMD EPYC).", "r²SCAN+U+rVV10 relaxation (4 atoms, 490 k-points, spin-polarised, 2 steps): 10 s on 16 vCPUs (AMD EPYC).", "r²SCAN+U+rVV10 single point with band energies, 2 runs (4 atoms, 490 k-points, spin-polarised): 14 s (bands at 20 k-points) and 22 s (bands at 91 k-points) on 4 vCPUs (AMD EPYC).", "r²SCAN+U+rVV10 finite-difference Γ-point phonons with their ground state (4 atoms, 192 k-points, spin-polarised): 41 s on 16 vCPUs (AMD EPYC).", "r²SCAN+U+rVV10 single point with Berry-phase polarisation, 8 runs (4 atoms, 7×7×7 k-mesh, spin-polarised): 8 to 26 s each on 4 vCPUs (AMD EPYC), summing to 2.1 min.", "HSE06 single point (4 atoms, 54 k-points, spin-polarised): 28 s on 16 vCPUs (AMD EPYC).", "HSE06 DFPT permittivity and Born charges with their ground state (4 atoms, 54 k-points, further k-points of its own for the field's response, spin-polarised): 90 s on 16 vCPUs (AMD EPYC).", "Together these used 63 vCPU-minutes."]}}